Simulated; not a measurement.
{"formula": "MnP2O7", "space_group": "P-1", "property": "Bader charges", "method": {"name": "r²SCAN+U (U = 1.7 eV on Mn), with Bader's analysis of the density", "program": "our DFT code", "known_error": "In our tests on over 100 crystals, our DFT code's and VASP's mean charges of an element differed by 0.01 e in the median, and by about 0.3 e at most, in perchlorates, where our DFT code's match a calculation with all the electrons."}, "notes": ["Sites are numbered by element in the order of the structure's list, and are given only where an element's atoms differ by 0.05 e or more.", "A Bader charge is not an oxidation state: in a salt it's usually smaller, and in an alloy it also counts how the atoms share the space.", "Our own script averages the atoms' charges, and gives any maximum of the density on a bond between two like atoms of a non-metal or metalloid to those atoms.", "The remaining notes are on the crystal's structure and ground state.", "In our tests on oxides, the gap in r²SCAN with a U missed measured ones by 0.5 eV on average, and was about as often too wide as too narrow.", "r²SCAN+U can choose the wrong magnetic order, or give one to a crystal that really has none."], "structure": {"cell": {"a": 4.684, "b": 6.744, "c": 7.778, "alpha": 91.31, "beta": 92.82, "gamma": 105.45}, "sites": [["Mn", "1a", 0, 0, 0], ["Mn", "1h", 0.5, 0.5, 0.5], ["P", "2i", 0.0229, 0.6378, 0.2616], ["P", "2i", 0.3886, 0.7544, 0.8109], ["O", "2i", 0.1231, 0.8289, 0.1579], ["O", "2i", 0.1452, 0.3331, 0.5816], ["O", "2i", 0.1929, 0.534, 0.864], ["O", "2i", 0.2045, 0.9081, 0.8236], ["O", "2i", 0.2954, 0.5626, 0.3047], ["O", "2i", 0.3448, 0.2093, 0.0618], ["O", "2i", 0.4548, 0.7344, 0.622]], "relaxed_in": "r²SCAN+U (U = 1.7 eV on Mn)", "starting_structure": "a calculated one from the Materials Project"}, "values": {"mean_charges_e": {"Mn": 2.17, "P": 3.89, "O": -1.42}, "charges_of_unlike_sites_e": {"O1": -1.4, "O2": -1.4, "O3": -1.59, "O4": -1.39, "O5": -1.4, "O6": -1.4, "O7": -1.38}, "mean_basin_volumes_Å3": {"Mn": 6.5, "P": 2.8, "O": 14.6}}, "ground_state": {"method": "r²SCAN+U", "program": "our DFT code", "energy_above_hull_meV_per_atom": 0, "magnetic_order": "antiferromagnetic"}, "notes_on_the_results": {"notes": ["The basins leave out 4% of the cell, where the density is under 0.001 electrons per bohr³."]}, "run_times": {"this_property": ["Our DFT code, r²SCAN+U single point with Bader charges (40 atoms, 96 k-points, spin-polarised): 99 s on 16 vCPUs (AMD EPYC)."]}}